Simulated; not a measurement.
{"formula": "GeTe", "space_group": "R-3m", "property": "Bader charges", "method": {"name": "r²SCAN+rVV10, with Bader's analysis of the density", "program": "our DFT code", "known_error": "In our tests on over 100 crystals, our DFT code's and VASP's mean charges of an element differed by 0.01 e in the median, and by about 0.3 e at most, in perchlorates, where our DFT code's match a calculation with all the electrons."}, "notes": ["A Bader charge is not an oxidation state: in a salt it's usually smaller, and in an alloy it also counts how the atoms share the space.", "Our own script averages the atoms' charges, and gives any maximum of the density on a bond between two like atoms of a non-metal or metalloid to those atoms.", "Electrons between the atoms, as in an electride, count as an atom's unless the density has a maximum there.", "The values leave out spin–orbit coupling."], "values": {"mean_charges_e": {"Ge": 0.31, "Te": -0.31}, "mean_basin_volumes_Å3": {"Ge": 19.6, "Te": 37.3}}, "structure": {"cell": {"a": 4.002, "c": 24.623}, "sites": [["Ge", "6c", 0, 0, 0.204], ["Te", "6c", 0, 0, 0.4024]], "relaxed_in": "r²SCAN+rVV10", "starting_structure": "a calculated one from the Alexandria database"}, "ground_state": {"method": "r²SCAN+rVV10", "program": "our DFT code", "energy_above_hull_meV_per_atom": 0, "magnetic_order": "none"}, "run_times": {"this_property": ["Our DFT code, r²SCAN+rVV10 single point with Bader charges (4 atoms, 2,646 k-points): 9 s on 16 vCPUs (AMD EPYC)."]}}